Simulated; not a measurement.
{"formula": "NiRh2Pd", "space_group": "P4/mmm", "property": "orbital make-up of the electronic states", "method": {"name": "r²SCAN, with Löwdin's projections of the states", "program": "our DFT code", "known_error": "In our tests on 61 crystals, our DFT code and VASP agreed within 0.05 eV on a centre and 1 point on a share nine times in ten, but another choice of orbitals often changes a share by 10 to 60% of itself, and typically moves a centre by 0.1 eV, or by 0.3 for an early metal's d and 0.7 for a metal's p."}, "notes": ["Our DFT code projects the states on free atoms' orbitals, made orthogonal by Löwdin's method, and our own script averages over energy, so counts and shares are approximate.", "A shell's centre is the mean energy of the middle 80% of its filled states, over all its element's atoms, and its marks are the means around their 10% and 90% points. Its count includes its share of the bonds, so a formally empty shell has one too.", "Energies are from the Fermi level, and states are counted down to −12 eV. A shell may have gaps between its marks, so its centre is a mean and needn't be a level. Weight in a distant band can pull a mark far out, and the centre too.", "Densities of states are of both spins, and are converged to about 5%, except beside narrow peaks and in dips. Those at the Fermi level are averaged over about 0.1 eV, so beside a steep edge they take in its tail.", "The rest of the states lies in shells that aren't named, such as most elements' outer s, or in no orbital, as between the atoms. Most metals' empty p shells aren't projected on, so their neighbours' counts and shares take in part of that weight.", "The remaining notes are on the crystal's structure and ground state.", "r²SCAN can give a metal moments that are too large, or that the real one lacks, and can choose the wrong order."], "caution": "The crystal's structure or ground state is in some doubt; see the notes after the results.", "structure": {"cell": {"a": 2.666, "c": 7.589}, "sites": [["Ni", "1a", 0, 0, 0], ["Rh", "2h", 0.5, 0.5, 0.233], ["Pd", "1b", 0, 0, 0.5]], "relaxed_in": "r²SCAN", "starting_structure": "a calculated one from the Alexandria database"}, "values": {"filled_shells": {"Ni 3d": {"electrons_per_atom": 8.7, "centre_eV": -2.37, "lower_mark_eV": -4.4, "upper_mark_eV": -0.7}, "Rh 4d": {"electrons_per_atom": 8.2, "centre_eV": -2.76, "lower_mark_eV": -5.1, "upper_mark_eV": -0.5}, "Pd 4d": {"electrons_per_atom": 9.2, "centre_eV": -3.13, "lower_mark_eV": -5.2, "upper_mark_eV": -0.9}}, "states_at_the_fermi_level_per_eV_per_atom": 1.15, "mean_states_per_eV_per_atom_in_ranges_from_the_fermi_level": {"−1.5 to 0 eV": 1.57, "−0.3 to 0 eV": 1.18, "0 to 0.3 eV": 1.1, "0 to 1.5 eV": 0.8}, "shares_at_the_fermi_level_percent": {"Rh 4d": 54, "Ni 3d": 26, "Pd 4d": 13, "the rest": 6}, "states_at_the_fermi_level_per_eV_per_atom_of_its_element": {"Ni 3d": 1.21, "Rh 4d": 1.24, "Pd 4d": 0.62}}, "ground_state": {"method": "r²SCAN", "program": "our DFT code", "energy_above_hull_meV_per_atom": 75, "magnetic_order": "ferromagnetic", "kind_of_order_is_decided_in_this_method": false}, "notes_on_the_results": {"notes": ["Within 1.5 eV of the Fermi level the density of states, per eV and atom and averaged over about 0.1 eV, is highest (2.04) at the lower end of that range. Within 1.5 eV of the Fermi level it is lowest (0.30) at the upper end of that range.", "The remaining notes are on the crystal's structure and ground state.", "The magnetic order is undecided, since the lowest states are too close to rank with confidence.", "The ground state leaves out spin–orbit coupling, which is strong on Rh, and can change or remove the moments, and with them the order and any gap."]}, "run_times": {"this_property": ["Our DFT code, r²SCAN single point with density of states (4 atoms, 845 k-points, 5,625-point k-mesh for the density of states, spin-polarised): 78 s on 4 vCPUs (Intel Xeon).", "Our DFT code, r²SCAN single point with density of states (4 atoms, 2,800 k-points, 5,625-point k-mesh for the density of states, spin-polarised): 37 s on 16 vCPUs (Intel Xeon).", "Together these used 15 vCPU-minutes."]}}